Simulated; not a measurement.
{"formula": "LiB3O5", "space_group": "Pna2_1", "property": "an insulator's quasiparticle gap, as photoemission measures it", "method": {"name": "a repeat of G₀W₀, starting from the crystal as relaxed in r²SCAN", "program": "VASP 6.6.1", "settings": {"start": "r²SCAN"}, "as_run": ["G₀W₀ was repeated only on a coarser k-mesh and with the smaller bases, with no estimate of the repeat's own error. The corrections for finer meshes and for the largest basis are our DFT code's in both results, and are unchecked."], "by_quantity": ["band gap, least direct gap: G₀W₀ from r²SCAN"], "the_first_calculation_in_general": "One step of many-body perturbation theory corrects a starting functional's band edges for screened exchange and correlation. Excitons, phonons and spin–orbit coupling, which usually lower absorption edges, are left out. Started from r²SCAN it averaged 0.1 eV above 24 simple solids' measured gaps, and started from HSE06 0.3, scattering by 0.2. From r²SCAN, shallow filled d levels left gaps too narrow, by 1.4 eV in CuCl and 0.5 in ZnO, probably partly because our basis is incomplete. Our DFT code calculates the quasiparticle levels. Our own scripts extrapolate them in plane waves and k-points, interpolate the corrections onto the crystal's denser bands, and for heavy atoms may estimate spin–orbit coupling from its effect in r²SCAN."}, "notes": ["VASP repeated G₀W₀ from r²SCAN on the ground state's structure, with its own PAW files, on 2 k-points. VASP also repeated the runs that extrapolate the basis, up to a cutoff of 165 eV in the screening, on a coarse mesh. The corrections for finer meshes and higher cutoffs are our DFT code's."], "caution": "Some of these results are doubtful; see the notes after them.", "structure": {"cell": {"a": 8.384, "b": 7.346, "c": 5.188}, "sites": [["Li", "4a", 0.0826, 0.0684, 0], ["B", "4a", 0.0093, 0.6647, 0.1367], ["B", "4a", 0.1576, 0.7486, 0.7589], ["B", "4a", 0.1949, 0.4422, 0.9405], ["O", "4a", 0.0589, 0.7986, 0.9628], ["O", "4a", 0.0853, 0.5032, 0.141], ["O", "4a", 0.1164, 0.2941, 0.7932], ["O", "4a", 0.1601, 0.8733, 0.5635], ["O", "4a", 0.2405, 0.5901, 0.7595]], "relaxed_in": "r²SCAN", "starting_structure": "a measured one from the Crystallography Open Database"}, "values": {"band_gap_by_G₀W₀_from_r²SCAN_in_eV": 9.96, "least_direct_gap_by_G₀W₀_from_r²SCAN_in_eV": 9.96, "excess_of_the_least_direct_gap_over_the_band_gap_by_G₀W₀_from_r²SCAN_in_eV": 0}, "notes_on_the_results": {"notes": ["Band gap by G₀W₀: 9.96 eV with VASP's runs in place of those of our DFT code, against 10.01 from our DFT code alone.", "G₀W₀ was repeated only on a coarser k-mesh and with the smaller bases, with no estimate of the repeat's own error. The corrections for finer meshes and for the largest basis are our DFT code's in both results, and are unchecked."]}, "run_times": {"this_calculation": ["VASP, G₀W₀@r²SCAN quasiparticle energies with their ground state, 2 runs (36 atoms, 2 k-points): 5.9 min (864 bands, 105 eV screening cutoff) and 7.0 min (816 bands, 100 eV screening cutoff) on 16 vCPUs (AMD EPYC).", "VASP, G₀W₀@r²SCAN quasiparticle energies with their ground state (36 atoms, 2 k-points, 1,620 bands, 165 eV screening cutoff): 7.2 min on 60 vCPUs (Intel Xeon).", "Together these used 11 vCPU-hours."]}}